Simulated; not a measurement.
{"formula": "PaU2S6", "space_group": "Immm", "property": "electric field gradients and quadrupole couplings", "method": {"name": "r²SCAN", "program": "dft", "known_error": "These runs use the DFT code's usual PAW data, as the ground state did."}, "notes": ["The gradients are for atoms at rest. Vzz is the tensor's principal value of largest size. A coupling is the size of eQVzz/h, for the isotope's tabulated quadrupole moment Q (Stone, IAEA, INDC(NDS)-0833, 2021). A site's number counts its element's sites in the structure's order.", "Spin–orbit coupling is left out, which can move the gradients at and beside Pa and U. In our tests it moved some heavy elements' by next to nothing, and Bi's in Bi₂Se₃ by over half.", "The gradients are those of the magnetic state, whose order, uneven filling of the orbitals or slight distortion can give a site a gradient or an asymmetry that the structure's symmetry forbids. Where it makes a site's atoms differ, the largest is given. An NQR line leaves out the hyperfine field of that order, which would split it.", "The remaining notes are on the crystal's structure and ground state.", "Few compounds of Pa have been made, so a missing competing phase is likelier than usual.", "A partly filled 5f shell has several states in r²SCAN, and a calculation can end in one that is up to 0.1 eV per atom above the lowest, with another gap and another ranking of the magnetic orders.", "The ground state's moments on uranium are the spins alone, without the orbital moments that spin–orbit coupling brings. The real moments on uranium, and their order, may be quite different, or they may vanish.", "r²SCAN puts the filled 5f levels of protactinium and uranium too high and the empty ones too low, which can close a gap, and then makes its magnetic order unreliable.", "r²SCAN can give a metal moments that are too large, or that the real one lacks, and can choose the wrong order."], "caution": "Some of these results are doubtful; see the notes after them.", "values": {"sites": {"Pa": {"Vzz_1e21_V_per_m2": null}, "U": {"Vzz_1e21_V_per_m2": null}, "S1": {"Vzz_1e21_V_per_m2": -1.19, "asymmetry": 0.93, "Vzz_axis": "along c", "isotope": "33S", "quadrupole_coupling_size_MHz": 1.99, "highest_NQR_line_MHz": 1.13}, "S2": {"Vzz_1e21_V_per_m2": 0.93, "asymmetry": 0.43, "Vzz_axis": "towards a neighbouring Pa", "isotope": "33S", "quadrupole_coupling_size_MHz": 1.56, "highest_NQR_line_MHz": 0.804}}}, "structure": {"cell": {"a": 4.588, "b": 6.555, "c": 13.898}, "sites": [["Pa", "2a", 0, 0, 0], ["U", "4i", 0, 0, 0.333], ["S", "4h", 0, 0.2578, 0.5], ["S", "8l", 0, 0.2467, 0.1629]], "relaxed_in": "r²SCAN", "starting_structure": "a calculated one from the Alexandria database"}, "ground_state": {"method": "r²SCAN", "program": "dft", "energy_above_hull_meV_per_atom": 0, "magnetic_order": "ferromagnetic"}, "notes_on_the_results": {"notes": ["In 10²¹ V/m², Vzz comes out as +0.81 (asymmetry 0.48) at Pa and +1.87 (asymmetry 0.02) at U. That isn't given as a value, since the f shell may be partly filled, and this calculation can't be relied on for which of its orbitals are filled.", "Where the asymmetry is near 1, Vzz's sign and axis say little.", "The remaining notes are on the crystal's structure and ground state.", "We don't give the band gap with spin–orbit coupling, which is in doubt."]}, "run_times": {"this_property": ["r²SCAN single point with electric field gradients, 3 runs (9 atoms, 2,000 k-points, spin-polarised): 85 s to 2.6 min each on 16 vCPUs (Intel Xeon), summing to 6.3 min.", "r²SCAN search for the lowest filling of the orbitals with electric field gradients (9 atoms, 2,000 k-points, spin-polarised): 5.6 min on 16 vCPUs (Intel Xeon).", "r²SCAN single point with electric field gradients on a coarser k-mesh as a check, 3 runs (9 atoms, 960 k-points, spin-polarised): 3.1 to 5.8 min each on 4 vCPUs (Intel Xeon), summing to 12 min.", "r²SCAN search for the lowest filling of the orbitals with electric field gradients on a coarser k-mesh as a check (9 atoms, 960 k-points, spin-polarised): 6.0 min on 4 vCPUs (Intel Xeon).", "Together these used 4.4 vCPU-hours."]}}